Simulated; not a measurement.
{"formula": "Sr3Ag2Al7", "space_group": "R-3m", "property": "electric field gradients and quadrupole couplings", "method": {"name": "r²SCAN", "program": "dft", "known_error": "In our tests on 74 crystals, 83 quadrupole couplings of various elements lay typically 10% from the measured ones, and within 25% four times in five, though small ones can be far off."}, "notes": ["The gradients are for atoms at rest. Vzz is the tensor's principal value of largest size. A coupling is the size of eQVzz/h, for the isotope's tabulated quadrupole moment Q (Stone, IAEA, INDC(NDS)-0833, 2021). A site's number counts its element's sites in the structure's order."], "caution": "Some of these results are doubtful; see the notes after them.", "structure": {"cell": {"a": 5.764, "c": 27.346}, "sites": [["Sr", "3a", 0, 0, 0], ["Sr", "6c", 0, 0, 0.1433], ["Ag", "6c", 0, 0, 0.3359], ["Al", "3b", 0, 0, 0.5], ["Al", "18h", 0.164, 0.836, 0.2533]], "relaxed_in": "r²SCAN", "starting_structure": "a calculated one from the Alexandria database"}, "values": {"sites": {"Sr1": {"Vzz_1e21_V_per_m2": 4.12, "asymmetry": 0.0, "isotope": "87Sr", "quadrupole_coupling_size_MHz": 30.4, "highest_NQR_line_MHz": 5.07}, "Sr2": {"Vzz_1e21_V_per_m2": -0.94, "asymmetry": 0.0, "isotope": "87Sr", "quadrupole_coupling_size_MHz": 6.9, "highest_NQR_line_MHz": 1.15}, "Ag": {"Vzz_1e21_V_per_m2": -5.0, "asymmetry": 0.0}, "Al1": {"Vzz_1e21_V_per_m2": 0.82, "asymmetry": 0.0, "Vzz_axis": "along c", "isotope": "27Al", "quadrupole_coupling_size_MHz": 2.89, "highest_NQR_line_MHz": 0.868}, "Al2": {"Vzz_1e21_V_per_m2": 0.9, "asymmetry": 0.55, "Vzz_axis": "at 63° to its shortest bond (to Ag)", "isotope": "27Al", "quadrupole_coupling_size_MHz": 3.21, "highest_NQR_line_MHz": 0.913}}}, "ground_state": {"method": "r²SCAN", "program": "dft", "energy_above_hull_meV_per_atom": 9, "magnetic_order": "none"}, "notes_on_the_results": {"notes": ["By Löwdin's projections, Al1's p orbital along the axis of Vzz holds 0.63 electrons, and the two across it 0.74 each on average; Al2's p orbital along the axis of Vzz holds 0.67 electrons, and the two across it 0.82 each on average. These counts move charge from anions to cations, so they compare only between sites with like neighbours, and to about 0.03 electron. In our tests an imbalance of under 0.2 electron followed the gradient poorly.", "At Sr1, Sr2 and Ag, a coarser mesh of k-points may change the gradient by up to a quarter, or by 0.04 × 10²¹ V/m² where it is small."]}, "run_times": {"this_property": ["r²SCAN single point with electric field gradients (12 atoms, 864 k-points): 10 s on 16 vCPUs (AMD EPYC).", "r²SCAN single point with electric field gradients (12 atoms, 392 k-points): 11 s on 4 vCPUs (AMD EPYC).", "r²SCAN single point (12 atoms, 392 k-points): 22 s on 4 vCPUs (AMD EPYC).", "Together these used 4.9 vCPU-minutes."]}}